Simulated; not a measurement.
{"formula": "Sr2ZrMoO6", "space_group": "P2_1/c", "property": "refractive index and optical absorption", "method": {"name": "r²SCAN+U by independent particles, moved to HSE06's gap, without excitons, local fields, phonons or spin–orbit coupling", "program": "dft", "known_error": "We have no test on magnets, and in our tests on 54 other crystals with direct gaps over 1.2 eV, it missed the refractive index measured below the gap by 3% on average."}, "notes": ["Those differ slightly, which adds to the error of any difference between the runs, and can by itself fail a check.", "In a magnet one shift for all transitions is crude, and those within an ion's own shell, which colour many such crystals, are missing.", "The onsets share the error of HSE06's gap. In our one test on a magnet of a 4d or 5d metal HSE06's gap was about 2 eV wider than the measured one, and in 44 magnetic insulators of 3d metals it missed by 0.7 eV on average.", "The remaining notes are on the crystal's structure and ground state.", "The gap in r²SCAN+U may be too narrow, but a U on Mo or W can also open a gap in a crystal that is really a metal.", "r²SCAN+U can choose the wrong magnetic order, or give one to a crystal that really has none."], "caution": "Some of these results are doubtful; see the notes after them.", "values": {"refractive_index_at_long_wavelengths": 2.23, "electronic_permittivity": 4.97, "refractive_index_at_589_nm": 2.05, "refractive_index_at_589_nm_by_polarisation": {"at 45° from a": 1.85, "nearly perpendicular to the ab plane": 1.98, "at 45° from b": 2.31}, "birefringence_at_long_wavelengths": 0.078, "birefringence_at_589_nm": 0.454, "abbe_number": null, "onset_of_direct_absorption_at_1_per_μm_eV": 1.77, "onset_above_band_gap_eV": 0.36, "onset_of_direct_absorption_at_10_per_μm_eV": 1.84, "direct_absorption_at_589_nm_per_μm": 2.3, "efficiency_of_an_ideal_solar_cell_0.5_μm_thick_by_direct_absorption_percent": 13.9}, "structure": {"cell": {"a": 5.77, "b": 5.765, "c": 9.898, "beta": 125.55}, "sites": [["Sr", "4e", 0.2432, 0.024, 0.7498], ["Zr", "2a", 0, 0, 0], ["Mo", "2d", 0.5, 0, 0.5], ["O", "4e", 0.1839, 0.2237, 0.4634], ["O", "4e", 0.2483, 0.7284, 0.4655], ["O", "4e", 0.3217, 0.0117, 0.2553]], "relaxed_in": "r²SCAN+U (U = 2.7 eV on Mo)", "starting_structure": "a calculated one from the Alexandria database"}, "ground_state": {"method": "r²SCAN+U", "program": "dft", "energy_above_hull_meV_per_atom": 4, "magnetic_order": "antiferromagnetic"}, "notes_on_the_results": {"notes": ["Every transition is moved up by 0.10 eV, which makes the least direct gap 1.55 eV, as in HSE06. The band gap in HSE06 is 1.41 eV, and without phonons nothing is absorbed between the two.", "The transition across r²SCAN+U's least direct gap is forbidden or nearly so: its Kane energy 2|p|²/m is under 0.01 eV. The first transition at that point whose mean Kane energy is 1 eV or more lies 2.05 eV higher.", "Some polarisation reaches 1 per μm at 1.76 eV, and each has done so by 2.73 eV. But they don't all reach it at once until 3.37 eV.", "Up to 9 eV, the mean ε₂, smoothed, has 6 peaks, of which the lowest in energy and the most prominent are 2.0 at 1.9 eV, 1.3 at 2.8 eV, 3.4 at 4.4 eV and 5.7 at 6.7 eV.", "Light of 589 nm lies above the direct gap, so the index there is the real part of a complex one, which we haven't tested and which can change fast with the wavelength. The mean index doesn't rise from 656 nm to 486, where it is 2.36 and 2.35, so it has no Abbe number.", "Sunlight (AM1.5G) offers 32.5 mA/cm² above the band gap of 1.41 eV, of which a film 500 nm thick on a mirror, with no reflection at its front, absorbs 13.9 by direct transitions. With only the radiative loss of a perfect absorber with that gap, a film's efficiency would be 13.9%.", "HSE06 can hold up moments and open a false gap in a compound of a 4d or 5d metal that is really a metal, as many ruthenates and molybdates are."]}, "run_times": {"this_property": ["HSE06 single point (40 atoms, 16 k-points, spin-polarised): 67 s on 32 vCPUs (AMD EPYC).", "PBEsol+U single point, 2 runs (40 atoms, 4 k-points, spin-polarised): 20 to 25 s each on 4 vCPUs (AMD EPYC).", "PBEsol+U search for the lowest filling of the orbitals (40 atoms, 4 k-points, spin-polarised, light settings): 2.4 min on 4 vCPUs (AMD EPYC).", "HSE06 single point (40 atoms, 16 k-points, spin-polarised): 6.1 min on 32 vCPUs (AMD EPYC).", "r²SCAN+U single point with independent-particle optics, 2 runs (40 atoms, 96 k-points, spin-polarised): 2.5 min (1 k-point for the optics, 131 empty bands) and 2.5 h (196 empty bands) on 16 vCPUs (AMD EPYC).", "Together these used 45 vCPU-hours."]}}